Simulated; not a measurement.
{"formula": "Cd3MnI8", "space_group": "R-3m", "property": "magnetic ground state among collinear orders", "method": {"name": "r²SCAN+U+rVV10 (U = 1.7 eV on Mn)", "program": "dft", "known_error": "On oxides and halides with a U in our tests, it told rightly whether a magnet has a net moment or is an antiferromagnet in 158 of 184, missed measured ordered moments by 0.3 μB on average, and gave an order to 10 of 11 that really have none. Its competing phases and elements may have used any of our builds. Put on one zero, their energies agreed within 0.13 meV per atom in nine of ten, but about one magnetic run in fifty ended in another state."}, "notes": ["The moments are spins alone, and a site's is that within a sphere whose radius is about 0.4 of its atom's shortest bond.", "The values with spin–orbit coupling rest on a further run, with no atom moved and the spins started along c. All the others leave it out.", "In our tests on five chlorides and bromides, the gap in r²SCAN with a U was up to 1.5 eV too narrow.", "With spin–orbit coupling a gap in r²SCAN+U+rVV10 is usually too narrow, so it needn't be nearer the real one than the gap without."], "caution": "Some of these results are doubtful; see the notes after them.", "values": {"magnetic_order": "antiferromagnetic", "kind_of_order_is_decided_in_this_method": true, "net_moment_μB_per_formula_unit": 0.0, "site_moments_μB": {"Mn": [4.64, -4.64]}, "with_spin_orbit": {"sizes_of_spin_moments_μB": {"Mn": 4.64}}, "without_it_on_the_same_k_points": {"sizes_of_spin_moments_μB": {"Mn": 4.64}}, "list_of_orders": [{"order": "the ground state's order (spins opposed in 2/3 of the Mn–Mn pairs at 8.45 Å)", "energy_meV_per_magnetic_atom": -1.5}, {"order": "spins opposed in half of the Mn–Mn pairs at 8.45 Å", "energy_meV_per_magnetic_atom": -1.2}, {"order": "parallel spins", "energy_meV_per_magnetic_atom": 0}]}, "structure": {"cell": {"a": 8.446, "c": 20.702}, "sites": [["Cd", "9d", 0.5, 0, 0.5], ["Mn", "3b", 0, 0, 0.5], ["I", "6c", 0, 0, 0.2497], ["I", "18h", 0.1634, 0.8366, 0.5822]], "relaxed_in": "r²SCAN+U+rVV10 (U = 1.7 eV on Mn)", "starting_structure": "a calculated one from the Alexandria database"}, "ground_state": {"method": "r²SCAN+U+rVV10", "program": "dft", "energy_above_hull_meV_per_atom": 3}, "notes_on_the_results": {"notes": ["By their coarse meshes of k-points, the list's energies can be several meV off.", "The crystal's relaxation began in space group C2/m with 12 atoms in the primitive cell, and ended within 0.03 Å of the higher symmetry of space group R-3m.", "Spins are opposed in 2/3 of the Mn–Mn pairs at 8.45 Å and in none at 11.95 Å. The spins form alternating (1 −1 2) layers, 6.0 Å apart. With its spins parallel, the net moment is 5.00 μB per formula unit, which counts the spin outside the spheres too. The spins lie 8.4 Å or more apart and hardly couple, so they would be paramagnetic at all but the lowest temperatures.", "This is the lowest state found from eight collinear starts. The list's distances and energies, per Mn, are from rougher runs with fewer k-points, on the structure relaxed from parallel spins. With the two compared states relaxed and with the full k-points, this state lies 1.5 meV per Mn below parallel spins.", "The ground state's band edges weren't searched for again with spin–orbit coupling, so its gap with that may be too wide."]}}